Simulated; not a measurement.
{"formula": "Sr3La3Zn2RuO12", "space_group": "Cm", "property": "Mössbauer parameters", "of": {"nucleus": "99Ru"}, "method": {"name": "r²SCAN", "program": "dft", "known_error": "In our tests its isomer shifts missed 11 measured ones by 0.06 mm/s on average, of a range of 1.9."}, "notes": ["The parameters are for atoms at rest. Velocities are for the γ ray of 89.4 keV. The coupling is eQVzz, for the excited level's tabulated quadrupole moment Q of +231 mb (Stone, IAEA, INDC(NDS)-0833, 2021).", "The hyperfine field rests on the calculated magnetic order, leaves out its orbital and dipolar parts, which can be as large, and isn't given as a value. In our tests on two oxides, with parallel spins, it was 0.9 and 2.9 times the measured one.", "The isomer shift is against Ru metal, from the density at the nucleus by a straight line that is fitted to the measured shifts of 11 sites. Four of those are complex ions, which we calculated in salts of our own choice. We haven't compared this nucleus's calculated couplings with measured ones.", "The gradients are those of the magnetic state, whose order, uneven filling of the orbitals or slight distortion can give a site a gradient or an asymmetry that the structure's symmetry forbids.", "The gradient at Ru depends on how its open d shell is filled, which spin–orbit coupling, left out here, can change. In our tests on four salts of Fe with nearly degenerate d orbitals, the splittings were mostly 1.6 to 3 times too large.", "The remaining notes are on the crystal's structure and ground state.", "r²SCAN can choose the wrong magnetic order, or give one to a crystal that really has none."], "caution": "The crystal's structure or ground state is in some doubt; see the notes after the results.", "structure": {"cell": {"a": 12.683, "b": 5.532, "c": 10.441, "beta": 127.2}, "sites": [["Sr", "2a", 0, 0, 0], ["Sr", "2a", 0.0498, 0, 0.6666], ["Sr", "2a", 0.3349, 0, 0.6617], ["La", "2a", 0.3743, 0, 0.3084], ["La", "2a", 0.6559, 0, 0.3139], ["La", "2a", 0.7253, 0, 0.0074], ["Zn", "2a", 0.0347, 0, 0.3291], ["Zn", "2a", 0.3624, 0, 0.9933], ["Ru", "2a", 0.6886, 0, 0.6606], ["O", "2a", 0.1939, 0, 0.0086], ["O", "2a", 0.2089, 0, 0.3421], ["O", "2a", 0.5385, 0, 0.6763], ["O", "2a", 0.541, 0, 0.0023], ["O", "2a", 0.8298, 0, 0.3047], ["O", "2a", 0.8376, 0, 0.6429], ["O", "4b", 0.0975, 0.257, 0.4953], ["O", "4b", 0.2731, 0.2547, 0.8226], ["O", "4b", 0.4434, 0.2484, 0.1646]], "relaxed_in": "r²SCAN", "starting_structure": "a calculated one from the Materials Project"}, "values": {"sites": {"Ru": {"isomer_shift_mm_per_s": 0.07, "quadrupole_coupling_mm_per_s": 0.54, "Vzz_1e21_V_per_m2": 7.01, "asymmetry": 0.04, "Vzz_axis": "along a (towards a neighbouring O)", "contact_hyperfine_field_T": null}}}, "ground_state": {"method": "r²SCAN", "program": "dft", "energy_above_hull_meV_per_atom": 18, "magnetic_order": "antiferromagnetic"}, "notes_on_the_results": {"notes": ["At Ru the calculation gives a contact hyperfine field of size 49.3 T.", "By Löwdin's projections, Ru's d orbitals hold 5.99 electrons, and dxy + dx²−y² − (dxz + dyz)/2 − dz² is 0.00, with z along the axis of Vzz. These counts move charge from anions to cations, so they compare only between sites with like neighbours, and to about 0.03 electron. A positive imbalance makes Vzz more positive, but uneven p orbitals, which aren't counted, often outweigh it.", "The remaining notes are on the crystal's structure and ground state.", "Without a U, the gap in r²SCAN of a compound with moments on an open d shell can be several times too narrow.", "The ground state leaves out spin–orbit coupling, which is strong on Ru, and can change or remove the moments, and with them the order and any gap."]}, "run_times": {"this_property": ["r²SCAN single point with electric field gradients (42 atoms, 96 k-points, spin-polarised): 2.4 min on 16 vCPUs (AMD EPYC).", "r²SCAN single point (42 atoms, 96 k-points, spin-polarised): 3.2 min on 16 vCPUs (AMD EPYC).", "Together these used 89 vCPU-minutes."]}}